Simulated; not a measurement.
{"series": "The ions of Mo(NtBu)(NH2)ₙ, in the gas", "what_changes": "the number of NH2 ligands, n", "about": "These values are gathered from the members' own records, and the series may have further members that aren't given here. A pair of members is compared in the methods that have both. The methods disagree on it if two put it in opposite orders, each by more than any stated margin, and it's otherwise too close to tell if one is within that margin. Signs are counted likewise. A percentage is null where the mean size is within the margin. Agreement between methods doesn't show that they're right.", "quantities": [{"quantity": "the vertical ionisation energy, in eV", "methods_and_checks": ["Single points in PySCF, in a triple-zeta basis with diffuse functions (quadruple zeta for CCSD(T)), on ωB97X-D3(BJ) structures, with a shared spin–orbit shift and, unless the value is vertical, zero-point energy. A member may never have been made. The check that follows covers only the members that are marked as within it. On 24 measured vertical ionisation energies of transition metals' compounds (d⁰ and d¹⁰ halides and oxides, metallocenes and two carbonyls), ωB97M-V is off by a mean of 0.22 eV (2.3%), which passes the limit of 5% that was set beforehand, as do its trends."], "members": [{"member": "Mo(NtBu)", "note": "The methods disagree on the spin of Mo(NtBu): the quintet is lower in PBE0-D3(BJ) and r²SCAN-D4, by up to 0.35 eV. The relaxed Mo(NtBu) is taken as the triplet in every method. In the reference determinant of B2GP-PLYP-D3(BJ), Mo(NtBu)⁺ at the neutral's structure is a mixture of spins (⟨S²⟩ is 4.17, against 3.75 for a pure quartet), which makes B2GP-PLYP-D3(BJ) less sure. Its own record has more doubts.", "ωB97M-V": 6.01, "PBE0-D3(BJ)": 5.67, "r²SCAN-D4": 5.54, "B2GP-PLYP-D3(BJ)": 6.03, "CCSD(T)": 6.06}, {"member": "Mo(NtBu)(NH2)", "note": "In the reference determinant of B2GP-PLYP-D3(BJ), Mo(NtBu)(NH2)⁺ at the neutral's structure is a mixture of spins (⟨S²⟩ is 2.24, against 2.00 for a pure triplet), which makes B2GP-PLYP-D3(BJ) less sure.", "ωB97M-V": 7.21, "PBE0-D3(BJ)": 7.28, "r²SCAN-D4": 7.38, "B2GP-PLYP-D3(BJ)": 7.33, "CCSD(T)": 7.37}, {"member": "Mo(NtBu)(NH2)2", "note": "The methods disagree on the spin of Mo(NtBu)(NH2)2: the triplet is lower in PBE0-D3(BJ) and r²SCAN-D4, by up to 0.17 eV. The relaxed Mo(NtBu)(NH2)2 is taken as the singlet in every method.", "ωB97M-V": 6.19, "PBE0-D3(BJ)": 5.9, "r²SCAN-D4": 5.75, "B2GP-PLYP-D3(BJ)": 6.04}], "agreement": {"margin": 0.05, "all methods": {"on_each_member's_sign": {"agree": 3, "disagree": 0}, "on_each_pair's_order": {"agree": 2, "disagree": 0, "too_close_to_tell": 1}}, "PBE0-D3(BJ) against ωB97M-V": {"on_each_member's_sign": {"agree": 3, "disagree": 0}, "on_each_pair's_order": {"agree": 3, "disagree": 0}, "mean_difference": -0.187, "mean_absolute_difference_as_percent_of_the_mean_size": 3.6, "mean_absolute_difference_in_changes_between_members_as_percent_of_their_mean_size": 34.2}, "r²SCAN-D4 against ωB97M-V": {"on_each_member's_sign": {"agree": 3, "disagree": 0}, "on_each_pair's_order": {"agree": 3, "disagree": 0}, "mean_difference": -0.247, "mean_absolute_difference_as_percent_of_the_mean_size": 5.6, "mean_absolute_difference_in_changes_between_members_as_percent_of_their_mean_size": 53.3}, "B2GP-PLYP-D3(BJ) against ωB97M-V": {"on_each_member's_sign": {"agree": 3, "disagree": 0}, "on_each_pair's_order": {"agree": 2, "disagree": 0, "too_close_to_tell": 1}, "mean_difference": -0.00333, "mean_absolute_difference_as_percent_of_the_mean_size": 1.5, "mean_absolute_difference_in_changes_between_members_as_percent_of_their_mean_size": 22.5}, "CCSD(T) against ωB97M-V": {"on_each_member's_sign": {"agree": 2, "disagree": 0}, "on_each_pair's_order": {"agree": 1, "disagree": 0}, "mean_difference": 0.105, "mean_absolute_difference_as_percent_of_the_mean_size": 1.6, "mean_absolute_difference_in_changes_between_members_as_percent_of_their_mean_size": 9.2}}}, {"quantity": "the adiabatic ionisation energy, in eV", "methods_and_checks": ["Single points in PySCF, in a triple-zeta basis with diffuse functions (quadruple zeta for CCSD(T)), on ωB97X-D3(BJ) structures, with a shared spin–orbit shift and, unless the value is vertical, zero-point energy. A member may never have been made. Each ion has the lowest form that any start reached. Other isomers weren't searched for, and may lie lower. The check that follows covers only the members that are marked as within it. On 23 measured adiabatic ionisation energies of transition metals' compounds (small oxides, carbonyls, Cp compounds and three monofluorides), ωB97M-V is off by a mean of 0.22 eV (2.9%), which passes the limit of 5% that was set beforehand, as do its trends."], "members": [{"member": "Mo(NtBu)", "note": "The methods disagree on the spin of Mo(NtBu): the quintet is lower in PBE0-D3(BJ) and r²SCAN-D4, by up to 0.35 eV. The relaxed Mo(NtBu) is taken as the triplet in every method. In the reference determinant of CCSD(T), Mo(NtBu) is a mixture of spins (⟨S²⟩ is 2.23, against 2.00 for a pure triplet), which makes CCSD(T) and B2GP-PLYP-D3(BJ) less sure. Its own record has more doubts.", "ωB97M-V": 5.99, "PBE0-D3(BJ)": 5.66, "r²SCAN-D4": 5.52, "B2GP-PLYP-D3(BJ)": 6.0, "CCSD(T)": 6.04}, {"member": "Mo(NtBu)(NH2)", "note": "In the reference determinant of B2GP-PLYP-D3(BJ), Mo(NtBu)(NH2)⁺ is a mixture of spins (⟨S²⟩ is 2.29, against 2.00 for a pure triplet), which makes B2GP-PLYP-D3(BJ) less sure.", "ωB97M-V": 6.58, "PBE0-D3(BJ)": 6.52, "r²SCAN-D4": 6.48, "B2GP-PLYP-D3(BJ)": 6.57, "CCSD(T)": 6.59}, {"member": "Mo(NtBu)(NH2)2", "note": "The methods disagree on the spin of Mo(NtBu)(NH2)2: the triplet is lower in PBE0-D3(BJ) and r²SCAN-D4, by up to 0.17 eV. The relaxed Mo(NtBu)(NH2)2 is taken as the singlet in every method.", "ωB97M-V": 6.16, "PBE0-D3(BJ)": 5.89, "r²SCAN-D4": 5.76, "B2GP-PLYP-D3(BJ)": 5.99}], "agreement": {"margin": 0.05, "all methods": {"on_each_member's_sign": {"agree": 3, "disagree": 0}, "on_each_pair's_order": {"agree": 2, "disagree": 0, "too_close_to_tell": 1}}, "PBE0-D3(BJ) against ωB97M-V": {"on_each_member's_sign": {"agree": 3, "disagree": 0}, "on_each_pair's_order": {"agree": 3, "disagree": 0}, "mean_difference": -0.22, "mean_absolute_difference_as_percent_of_the_mean_size": 3.5, "mean_absolute_difference_in_changes_between_members_as_percent_of_their_mean_size": 45.8}, "r²SCAN-D4 against ωB97M-V": {"on_each_member's_sign": {"agree": 3, "disagree": 0}, "on_each_pair's_order": {"agree": 3, "disagree": 0}, "mean_difference": -0.323, "mean_absolute_difference_as_percent_of_the_mean_size": 5.2, "mean_absolute_difference_in_changes_between_members_as_percent_of_their_mean_size": 62.7}, "B2GP-PLYP-D3(BJ) against ωB97M-V": {"on_each_member's_sign": {"agree": 3, "disagree": 0}, "on_each_pair's_order": {"agree": 2, "disagree": 0, "too_close_to_tell": 1}, "mean_difference": -0.0567, "mean_absolute_difference_as_percent_of_the_mean_size": 1.0, "mean_absolute_difference_in_changes_between_members_as_percent_of_their_mean_size": 30.5}, "CCSD(T) against ωB97M-V": {"on_each_member's_sign": {"agree": 2, "disagree": 0}, "on_each_pair's_order": {"agree": 1, "disagree": 0}, "mean_difference": 0.03, "mean_absolute_difference_as_percent_of_the_mean_size": 0.5, "mean_absolute_difference_in_changes_between_members_as_percent_of_their_mean_size": 6.8}}}, {"quantity": "the adiabatic electron affinity, in eV", "methods_and_checks": ["Single points in PySCF, in a triple-zeta basis with diffuse functions (quadruple zeta for CCSD(T)), on ωB97X-D3(BJ) structures, with a shared spin–orbit shift and, unless the value is vertical, zero-point energy. A member may never have been made. Each ion has the lowest form that any start reached. Other isomers weren't searched for, and may lie lower. The check that follows covers only the members that are marked as within it. On 36 measured adiabatic electron affinities of transition metals' compounds (mostly oxides and carbonyls, with only two halides), ωB97M-V is off by a mean of 0.20 eV (9.8%), which passes the limit of 12% that was set beforehand, as do its trends."], "members": [{"member": "Mo(NtBu)", "note": "The methods disagree on the spin of Mo(NtBu): the quintet is lower in PBE0-D3(BJ) and r²SCAN-D4, by up to 0.35 eV. The relaxed Mo(NtBu) is taken as the triplet in every method. In PBE0-D3(BJ) and r²SCAN-D4 the adiabatic affinity is above the vertical detachment energy, by up to 0.34 eV in electronic energy, which a method's own lowest structures and states couldn't give. These are single points on ωB97X-D3(BJ)'s, so at least one of the two values is poor there. Its own record has more doubts.", "ωB97M-V": 0.8, "PBE0-D3(BJ)": 0.86, "r²SCAN-D4": 1.02, "B2GP-PLYP-D3(BJ)": 0.62, "CCSD(T)": 0.77}, {"member": "Mo(NtBu)(NH2)", "note": "In the reference determinant of B2GP-PLYP-D3(BJ), Mo(NtBu)(NH2)⁻ is a mixture of spins (⟨S²⟩ is 2.31, against 2.00 for a pure triplet), which makes B2GP-PLYP-D3(BJ) less sure.", "ωB97M-V": 0.9, "PBE0-D3(BJ)": 0.59, "r²SCAN-D4": 0.52, "B2GP-PLYP-D3(BJ)": 0.78, "CCSD(T)": 0.9}, {"member": "Mo(NtBu)(NH2)2", "note": "The methods disagree on the spin of Mo(NtBu)(NH2)2: the triplet is lower in PBE0-D3(BJ) and r²SCAN-D4, by up to 0.17 eV. The relaxed Mo(NtBu)(NH2)2 is taken as the singlet in every method.", "ωB97M-V": 0.77, "PBE0-D3(BJ)": 0.77, "r²SCAN-D4": 0.78, "B2GP-PLYP-D3(BJ)": 0.67}], "agreement": {"margin": 0.05, "all methods": {"on_each_member's_sign": {"agree": 3, "disagree": 0}, "on_each_pair's_order": {"agree": 0, "disagree": 2, "too_close_to_tell": 1}}, "PBE0-D3(BJ) against ωB97M-V": {"on_each_member's_sign": {"agree": 3, "disagree": 0}, "on_each_pair's_order": {"agree": 0, "disagree": 2, "too_close_to_tell": 1}, "mean_difference": -0.0833, "mean_absolute_difference_as_percent_of_the_mean_size": 15.0, "mean_absolute_difference_in_changes_between_members_as_percent_of_their_mean_size": 284.6}, "r²SCAN-D4 against ωB97M-V": {"on_each_member's_sign": {"agree": 3, "disagree": 0}, "on_each_pair's_order": {"agree": 0, "disagree": 2, "too_close_to_tell": 1}, "mean_difference": -0.05, "mean_absolute_difference_as_percent_of_the_mean_size": 24.7, "mean_absolute_difference_in_changes_between_members_as_percent_of_their_mean_size": 461.5}, "B2GP-PLYP-D3(BJ) against ωB97M-V": {"on_each_member's_sign": {"agree": 3, "disagree": 0}, "on_each_pair's_order": {"agree": 2, "disagree": 0, "too_close_to_tell": 1}, "mean_difference": -0.133, "mean_absolute_difference_as_percent_of_the_mean_size": 16.2, "mean_absolute_difference_in_changes_between_members_as_percent_of_their_mean_size": 61.5}, "CCSD(T) against ωB97M-V": {"on_each_member's_sign": {"agree": 2, "disagree": 0}, "on_each_pair's_order": {"agree": 1, "disagree": 0}, "mean_difference": -0.015, "mean_absolute_difference_as_percent_of_the_mean_size": 1.8, "mean_absolute_difference_in_changes_between_members_as_percent_of_their_mean_size": 30.0}}}, {"quantity": "the peak of the total cross section for ionisation by electrons, in Å²", "methods_and_checks": ["The binary-encounter-Bethe (BEB) model, on PySCF's Hartree–Fock orbitals with its threshold moved to DFT's ionisation energy, or on G₀W₀'s levels from ωB97X-D3(BJ). Both have core potentials beyond Ne. On 1 measured peak cross section of a transition metal's compound, BEB on Hartree–Fock's levels is off by 0.30 Å² (2.0%), but that is too few to judge."], "members": [{"member": "Mo(NtBu)", "note": "The methods disagree on the spin of Mo(NtBu): the quintet is lower in PBE0-D3(BJ) and r²SCAN-D4, by up to 0.35 eV. The relaxed Mo(NtBu) is taken as the triplet in every method. In the reference determinant of CCSD(T), Mo(NtBu) is a mixture of spins (⟨S²⟩ is 2.23, against 2.00 for a pure triplet), which makes CCSD(T) and B2GP-PLYP-D3(BJ) less sure.", "BEB on Hartree–Fock's levels": 17.2, "BEB on G₀W₀'s levels": 21.1}, {"member": "Mo(NtBu)(NH2)", "BEB on Hartree–Fock's levels": 20.1, "BEB on G₀W₀'s levels": 23.5}, {"member": "Mo(NtBu)(NH2)2", "note": "The methods disagree on the spin of Mo(NtBu)(NH2)2: the triplet is lower in PBE0-D3(BJ) and r²SCAN-D4, by up to 0.17 eV. The relaxed Mo(NtBu)(NH2)2 is taken as the singlet in every method.", "BEB on Hartree–Fock's levels": 23.5, "BEB on G₀W₀'s levels": 26.8}], "agreement": {"BEB on G₀W₀'s levels against BEB on Hartree–Fock's levels": {"on_each_member's_sign": {"agree": 3, "disagree": 0}, "on_each_pair's_order": {"agree": 3, "disagree": 0}, "mean_difference": 3.53, "mean_absolute_difference_as_percent_of_the_mean_size": 17.4, "mean_absolute_difference_in_changes_between_members_as_percent_of_their_mean_size": 9.5}}}, {"quantity": "the mean static electronic polarisability, in Å³", "methods_and_checks": ["ωB97M-V without its VV10 term, in PySCF, with all electrons in x2c-TZVPPall and diffuse functions. The polarisability is the electronic part alone, from the dipole in small static fields. The check that follows covers only the members that are marked as within it. On 16 measured polarisabilities (of hydrides, halides, three metallocenes and OsO4), ωB97M-V is off by a mean of 0.31 Å³ (3.6%), which passes the limit of 6% that was set beforehand, as do its trends."], "members": [{"member": "Mo(NtBu)", "note": "The methods disagree on the spin of Mo(NtBu): the quintet is lower in PBE0-D3(BJ) and r²SCAN-D4, by up to 0.35 eV. The relaxed Mo(NtBu) is taken as the triplet in every method. In the reference determinant of CCSD(T), Mo(NtBu) is a mixture of spins (⟨S²⟩ is 2.23, against 2.00 for a pure triplet), which makes CCSD(T) and B2GP-PLYP-D3(BJ) less sure.", "ωB97M-V": 24.5}, {"member": "Mo(NtBu)(NH2)", "ωB97M-V": 18.3}, {"member": "Mo(NtBu)(NH2)2", "note": "The methods disagree on the spin of Mo(NtBu)(NH2)2: the triplet is lower in PBE0-D3(BJ) and r²SCAN-D4, by up to 0.17 eV. The relaxed Mo(NtBu)(NH2)2 is taken as the singlet in every method.", "ωB97M-V": 19.4}]}]}